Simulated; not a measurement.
{"formula": "SrCa2", "space_group": "I4/mmm", "property": "electric field gradients and quadrupole couplings", "method": {"name": "r²SCAN", "program": "dft", "known_error": "In our tests on 74 crystals, none a known magnet or with a U, 83 quadrupole couplings lay typically 10% from the measured ones, but small ones can be far off, and in four salts with nearly degenerate d orbitals Fe's Mössbauer splittings were mostly 1.6 to 3 times too large."}, "notes": ["The gradients are for atoms at rest. Vzz is the tensor's principal value of largest size. A coupling is the size of eQVzz/h, for the isotope's tabulated quadrupole moment Q (Stone, IAEA, INDC(NDS)-0833, 2021).", "The gradients are those of the magnetic state, whose order, uneven filling of the orbitals or slight distortion can give a site a gradient or an asymmetry that the structure's symmetry forbids. Where it makes a site's atoms differ, the largest is given. An NQR line leaves out the hyperfine field of that order, which would split it."], "caution": "Some of these results are doubtful; see the notes after them.", "structure": {"cell": {"a": 4.075, "c": 17.132}, "sites": [["Sr", "2a", 0, 0, 0], ["Ca", "4e", 0, 0, 0.3277]], "relaxed_in": "r²SCAN", "starting_structure": "a calculated one from the Alexandria database"}, "values": {"sites": {"Sr": {"Vzz_1e21_V_per_m2": -1.09, "asymmetry": 0.0, "isotope": "87Sr", "quadrupole_coupling_size_MHz": 8.02, "highest_NQR_line_MHz": 1.34}, "Ca": {"Vzz_1e21_V_per_m2": 0.1, "asymmetry": 0.0, "Vzz_axis": "along c", "isotope": "43Ca", "quadrupole_coupling_size_MHz": 0.099, "highest_NQR_line_MHz": 0.021}}}, "ground_state": {"method": "r²SCAN", "program": "dft", "energy_above_hull_meV_per_atom": 22, "magnetic_order": "ferromagnetic", "kind_of_order_is_decided_in_this_method": false}, "notes_on_the_results": {"notes": ["At Sr, a coarser mesh of k-points may change the gradient by up to a quarter, or by 0.04 × 10²¹ V/m² where it is small.", "The remaining notes are on the crystal's structure and ground state.", "The magnetic order is undecided, since the lowest states are too close to rank with confidence. DFT often gives a metal weak moments that the real one lacks, so this one's may not be real."]}, "run_times": {"this_property": ["r²SCAN single point with electric field gradients, 2 runs (3 atoms, spin-polarised): 23 s (3,087 k-points) and 64 s (8,000 k-points) on 16 vCPUs (AMD EPYC)."]}}